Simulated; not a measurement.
{"formula": "AgHg2BS4", "space_group": "Pmn2_1", "property": "point defect", "of": {"defect": "Li on Hg's site"}, "method": {"name": "HSE06 supercell at one k-point, with the atoms held where r²SCAN left them after a search in PBEsol, and corrected for its size", "program": "VASP 6.6.1, with our DFT code for the band gap and the permittivities, and pydefect 0.10.1 for the correction"}, "notes": ["Charges from +3 to −1 were calculated, in a supercell of 64 atoms whose images lie 12.1 Å apart. There, at one mean-value k-point, away from Γ, VASP relaxed 14 defect structures with PBEsol, and then, with r²SCAN, the best at each charge that the defect held. A relaxation stops, often at its first step in the second functional, once it is predicted to gain under 4 meV more in the first or 8 meV in the second, and that gain is counted. One that runs out of steps may have up to 50 meV left. The size correction (after Kumagai and Oba) uses a static permittivity of 14 to 23 by axis.", "This Li has no valence electron left to give once the defect's charge is −1, so at +1 the further holes are on the host's atoms. Only the nearest neighbours are listed, so longer bonds may be left out.", "The remaining notes are on the crystal's structure and ground state.", "r²SCAN puts Cu's and Ag's filled d levels too high, so such a compound's gap is typically 0.6 to 1.1 eV too narrow, and can close."], "values": {"host_band_gap_eV": 1.64, "stable_charges": [1, -1], "transition_levels": [{"charges": "+1/-1", "above_valence_band_eV": 0.42, "below_conduction_band_eV": 1.22}]}, "structure": {"cell": {"a": 7.796, "b": 6.621, "c": 6.456}, "sites": [["Ag", "2a", 0, 0.148, 0], ["Hg", "4b", 0.2432, 0.2992, 0.4694], ["B", "2a", 0, 0.8108, 0.4944], ["S", "2a", 0, 0.0816, 0.6084], ["S", "2a", 0, 0.8099, 0.1947], ["S", "4b", 0.2088, 0.6784, 0.5848]], "relaxed_in": "r²SCAN", "starting_structure": "a calculated one from the Alexandria database"}, "ground_state": {"method": "r²SCAN", "program": "our DFT code", "energy_above_hull_meV_per_atom": 29, "magnetic_order": "none"}, "notes_on_the_results": {"notes": ["VASP then ran HSE06 on two of the defect's structures and on the perfect cell, with the atoms held. Those are the states that were stable in r²SCAN or might become so, and the hybrid hasn't tested any other charge. The valence-band top is the perfect cell's highest level, moved by r²SCAN's step from its k-point to the true top, and the gap of 1.6 eV is HSE06's by our DFT code. These values leave out spin–orbit coupling, which narrows the ground state's gap by 0.02 eV.", "As the Fermi level rises through the gap, the defect's charge goes from +1 to −1. (+1/−1) lies 0.42 eV above the valence-band top and 1.22 eV below the conduction-band bottom. It takes more than one electron at once (negative U), and there the charge 0 lies 0.40 eV higher by a hydrogen-like estimate.", "Counting from the valence-band top, the study from r²SCAN's energies, in the same gap, has (+1/−1) at 0.37 eV.", "At a charge of −1, it has 4 S at 2.40 to 2.48 Å, where Hg had 4 S at 2.52 to 2.63 Å. At a charge of +1, it has 4 S at 2.36 to 2.55 Å, where Hg had 4 S at 2.52 to 2.63 Å, and lies 0.3 Å off the site, and two S have formed a bond of 2.09 Å."], "on_the_method": {"known_error": "Only two deep acceptors' levels were checked, which were 0.06 and 0.13 eV deeper than measured."}}, "run_times": {"this_property": ["Our DFT code, r²SCAN single point (16 atoms, 36 k-points): 16 s on 4 vCPUs (Intel Xeon 6975P-C).", "Our DFT code, HSE06 single point with band energies (16 atoms, 54 k-points, bands at 2 k-points): 3.2 min on 16 vCPUs (AMD EPYC).", "Our DFT code, r²SCAN single point with band energies (16 atoms, 64 k-points, bands at 4 k-points): 21 s on 4 vCPUs (AMD EPYC).", "Our DFT code, r²SCAN DFPT Γ-point phonons, permittivity and Born charges with their ground state (16 atoms, 72 k-points, 294-point k-mesh for the density and further k-points of its own for the field's response): 2.9 min on 16 vCPUs (AMD EPYC).", "Our DFT code, r²SCAN DFPT Γ-point phonons with their ground state (16 atoms, 256 k-points): 3.3 min on 16 vCPUs (AMD EPYC).", "pydefect, finite-size charge corrections, 15 runs: 3 to 4 s each on 4 vCPUs (AMD EPYC), summing to 46 s.", "Its runs, timed or not, include those on the perfect crystal, and the semilocal search for the defect's structures."]}}